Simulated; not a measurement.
{"formula": "Ca2MgO3", "space_group": "Immm", "property": "band gap", "method": {"name": "HSE06, without phonons or spin–orbit coupling, but for the values that name the coupling", "program": "dft", "known_error": "In our tests on four oxides of alkali or alkaline-earth metals to which it gave over 4 eV, HSE06 was 1.0 to 1.7 eV narrower than the measured band gap."}, "notes": ["In hindsight, the tests on four oxides probably overstate HSE06's error by about a fifth, since for Li₂O and CaO they set its indirect gap against a measured one that is probably direct. With its direct gaps for those two, HSE06 is about 0.8 to 1.35 eV too narrow."], "values": {"band_gap_eV": 5.85, "gap_type": "direct", "valence_top_at": "Γ", "conduction_bottom_at": "Γ", "least_direct_gap_eV": 5.85, "band_gap_with_spin_orbit_eV": 5.84}, "structure": {"cell": {"a": 3.237, "b": 4.675, "c": 9.793}, "sites": [["Ca", "4i", 0, 0, 0.3343], ["Mg", "2a", 0, 0, 0], ["O", "2d", 0.5, 0, 0.5], ["O", "4j", 0.5, 0, 0.1514]], "relaxed_in": "r²SCAN", "starting_structure": "a calculated one from the Alexandria database"}, "ground_state": {"method": "r²SCAN", "program": "dft", "energy_above_hull_meV_per_atom": 94, "band_gap_eV": 4.76, "magnetic_order": "none"}, "notes_on_the_results": {"notes": ["The gap with spin–orbit coupling is HSE06's, less the 0.01 eV that the coupling takes from the gap in r²SCAN on this structure."]}, "run_times": {"this_property": ["HSE06 single point (6 atoms, 72 k-points): 7 s on 16 vCPUs (AMD EPYC).", "r²SCAN+SOC single point with band energies (6 atoms, 128 k-points, with a search for the band edges over many further k-points): 6 s on 16 vCPUs (AMD EPYC).", "Together these used 3.5 vCPU-minutes.", "Of these, the runs added for a study of the band edges with spin–orbit coupling (methods run: r²SCAN+SOC) used 96 vCPU-seconds.", "A calculation may also rest on runs that weren't added for it."]}}